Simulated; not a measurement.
{"material": "amorphous Ta₆₀Pb₂₇Bi₁₃ oxide", "family": "optical oxide films and glasses", "design": {"base": "Ta", "second": "Bi", "second_percent": 13, "third": "Pb", "third_percent": 27, "fourth": null, "fourth_percent": 0}, "nominal_atomic_percent": {"Bi": 4.38, "O": 66.27, "Pb": 9.11, "Ta": 20.24}, "method": "One cell of this glass, which learned potentials quenched from the melt and DFT then relaxed. One cell's values scatter about the glass's. Springs kept the hot anions from pairing. So fast a quench leaves more disorder than a real glass has, and the composition may really crystallise or unmix. VASP then calculated the cells in r²SCAN+rVV10 at one k-point, without spin. A cell counts as relaxed if no force is over 0.15 eV/Å. A learned potential proposes how the ions follow a strain or a field, and directions in which it slides are pinned. That can leave one cell's modulus a fifth too high. The moduli are Voigt's averages, an upper bound. Neighbours are counted within 1.32 times the cation's usual distance to its three nearest anions, and their means are over the cations. The mean bond length averages each kind of bond's median. The formation energy is from the elements' crystals and molecules, whose runs had their own cutoff and k-meshes, with no correction. The electrons' responses are plain r²SCAN's. The spectrum is of independent electrons on a finer mesh, with the empty bands raised by HSE06's shift. Tauc's line is fitted where α is 30,000 to 200,000 per cm, and no gap is given where it ends well below the cells' lowest transitions. The index is at 633 nm, from ε∞ in a finite field, with that spectrum's dispersion.", "check_against_measurements": {"summary": "Against measurements on dense films and bulk glasses of oxides and oxynitrides, this method's mean error, and its root-mean-square error in a change, were: density 1% low and 5% (45 cases); Young's modulus 18% low and 21% (29 cases); index 1% high and 3% (34 cases); dielectric constant κ 3% low and 37% (76 cases); Tauc gap 13% low and 23% (31 cases, and 1 with no value). Over amorphous materials of all sorts, they were 1% high and 2% for 50 bond lengths, and 1% high and 13% for 53 coordination numbers. No formation energy or thermal conductivity was compared.", "properties": {"density": {"bar": "met", "least_change_taken_as_resolved": "12%"}, "Young's modulus": {"bar": "missed, with an error in a change of 21% (23% among films), against a bar of 11% and 64% for predicting no change", "least_change_taken_as_resolved": "26%"}, "refractive index": {"bar": "missed, with an error in a change of 4.1% among films, against a bar of 3.5% and 19% for predicting no change", "least_change_taken_as_resolved": "7%"}, "dielectric constant κ": {"bar": "missed, with an error in a change of 37% (45% among films), against a bar of 15% and 90% for predicting no change", "least_change_taken_as_resolved": "57%"}, "Tauc gap": {"bar": "missed, with an error in a change of 23%, against a bar of 9% and 39% for predicting no change", "least_change_taken_as_resolved": "26%"}, "mean bond length": {"bar": "missed, with an error in a change of 2.7% among films, against a bar of 2% and 22% for predicting no change", "least_change_taken_as_resolved": "4%"}, "mean coordination number": {"bar": "missed, with an error in a change of 13% (15% among films), against a bar of 10% and 69% for predicting no change", "least_change_taken_as_resolved": "17%"}}}, "atoms_in_the_cell": {"Bi": 5, "O": 64, "Pb": 9, "Ta": 19}, "density_g_per_cm3": 8.231, "youngs_modulus_gpa": 72.079, "mean_coordination": 5.939, "mean_bond_length_angstrom": 2.191, "formation_energy_ev_per_atom": -2.529, "static_dielectric_constant": 22.549, "refractive_index": 2.222, "tauc_gap_ev": 3.857, "bulk_modulus_gpa": 61.27, "shear_modulus_gpa": 27.639, "electronic_dielectric_constant": 4.692, "hse06_gap_between_levels_at_gamma_ev": 4.028, "failures": [], "structure_from_the_learned_potential": {"cubic_cell_side_angstrom": 11.482, "positions_angstrom": {"Bi": [[3.912, 4.478, 5.872], [3.531, 2.141, 8.722], [3.6, 1.457, 3.735], [3.824, 5.688, 10.402], [9.582, 1.919, 10.077]], "O": [[11.279, 6.484, 7.671], [7.754, 9.367, 9.546], [3.665, 10.887, 5.967], [10.051, 2.216, 1.207], [8.18, 1.321, 8.526], [1.118, 2.825, 7.529], [5.729, 6.799, 10.025], [4.608, 6.739, 6.692], [9.808, 11.422, 10.859], [2.411, 8.926, 9.853], [5.723, 9.163, 5.288], [8.04, 2.027, 6.061], [4.56, 6.434, 3.884], [2.816, 2.394, 5.605], [8.195, 6.924, 3.487], [8.787, 6.33, 9.331], [5.162, 9.574, 8.058], [1.336, 1.417, 0.516], [3.955, 4.446, 0.874], [1.543, 5.137, 5.989], [1.178, 0.004, 7.016], [8.027, 0.12, 1.764], [1.331, 8.856, 7.248], [7.854, 2.325, 11.209], [0.119, 2.582, 4.516], [6.948, 8.51, 1.535], [9.813, 10.712, 8.164], [5.603, 0.963, 7.55], [10.84, 8.64, 9.226], [10.475, 1.612, 6.423], [5.526, 3.118, 9.092], [3.771, 1.398, 1.207], [10.979, 4.345, 8.814], [10.61, 6.836, 1.981], [9.737, 9.129, 2.796], [1.191, 10.328, 0.272], [10.745, 6.931, 4.642], [8.724, 6.519, 6.466], [9.52, 10.88, 5.242], [2.371, 2.926, 2.811], [9.44, 8.693, 0.143], [0.806, 7.409, 11.057], [3.578, 9.939, 0.899], [6.077, 0.824, 4.557], [8.088, 4.019, 8.21], [8.274, 6.083, 0.773], [1.084, 4.378, 0.997], [3.46, 0.304, 10.028], [9.982, 4.357, 6.22], [3.58, 7.356, 0.286], [6.819, 2.92, 2.434], [2.848, 8.589, 5.01], [1.397, 8.286, 2.233], [5.881, 3.312, 6.27], [1.596, 0.262, 4.566], [0.407, 9.372, 4.669], [3.171, 4.325, 7.934], [4.931, 3.321, 3.93], [7.381, 10.695, 6.671], [7.796, 4.309, 4.712], [8.681, 1.963, 3.679], [1.941, 6.225, 8.976], [2.742, 3.149, 10.404], [10.077, 4.43, 3.699]], "Pb": [[7.722, 10.383, 3.76], [6.67, 7.771, 8.078], [10.899, 5.622, 0.037], [5.611, 5.084, 2.316], [5.567, 8.985, 11.221], [10.427, 8.551, 6.546], [7.254, 5.072, 10.491], [0.903, 4.671, 3.504], [11.112, 0.22, 1.573]], "Ta": [[8.602, 7.692, 1.603], [9.591, 5.374, 7.952], [9.029, 5.784, 4.686], [9.747, 2.879, 5.021], [2.067, 8.563, 0.449], [8.995, 0.21, 6.814], [11.252, 8.155, 3.253], [4.485, 7.755, 5.165], [1.878, 10.171, 5.727], [2.801, 0.096, 0.217], [1.211, 4.795, 7.755], [2.468, 3.135, 0.85], [6.798, 2.585, 7.834], [8.225, 1.912, 1.574], [1.132, 7.991, 8.952], [6.699, 2.573, 4.447], [5.45, 10.729, 6.716], [9.467, 9.719, 10.022], [1.029, 1.631, 6.034]]}}, "structure_relaxed_by_dft": {"cubic_cell_side_angstrom": 11.415, "positions_angstrom": {"Bi": [[3.907, 4.47, 5.784], [3.477, 2.123, 8.62], [3.568, 1.409, 3.694], [3.85, 5.544, 10.261], [9.616, 1.97, 10.082]], "O": [[11.264, 6.426, 7.7], [7.7, 9.363, 9.522], [3.663, 10.867, 5.859], [9.961, 2.214, 1.163], [8.172, 1.362, 8.492], [1.198, 2.73, 7.571], [5.711, 6.84, 9.921], [4.737, 6.676, 6.59], [9.809, 11.371, 10.841], [2.42, 8.832, 9.825], [5.748, 9.169, 5.147], [8.003, 2.057, 6.03], [4.513, 6.418, 3.779], [2.829, 2.373, 5.576], [8.11, 6.956, 3.524], [8.782, 6.311, 9.334], [5.124, 9.525, 7.923], [1.255, 1.394, 0.432], [3.935, 4.302, 0.827], [1.46, 5.02, 5.98], [1.168, 0.004, 6.988], [7.894, 0.113, 1.688], [1.318, 8.819, 7.236], [7.787, 2.387, 11.111], [0.122, 2.563, 4.474], [6.868, 8.47, 1.485], [9.79, 10.684, 8.166], [5.581, 0.983, 7.528], [10.749, 8.575, 9.176], [10.431, 1.666, 6.427], [5.491, 3.134, 9.088], [3.67, 1.325, 1.167], [10.908, 4.244, 8.766], [10.539, 6.764, 1.988], [9.685, 9.072, 2.793], [1.124, 10.2, 0.312], [10.683, 6.893, 4.654], [8.673, 6.504, 6.464], [9.551, 10.84, 5.255], [2.312, 2.88, 2.783], [9.391, 8.639, 0.174], [0.751, 7.345, 10.982], [3.542, 9.829, 0.849], [6.009, 0.823, 4.615], [8.036, 4.042, 8.206], [8.226, 6.027, 0.836], [1.057, 4.357, 1.006], [3.334, 0.259, 9.885], [9.877, 4.348, 6.179], [3.522, 7.155, 0.291], [6.71, 2.876, 2.407], [2.869, 8.494, 5.071], [1.445, 8.147, 2.253], [5.843, 3.336, 6.25], [1.577, 0.265, 4.536], [0.443, 9.311, 4.64], [3.213, 4.314, 7.865], [4.872, 3.311, 3.912], [7.381, 10.664, 6.621], [7.712, 4.312, 4.645], [8.595, 1.948, 3.638], [1.981, 6.145, 8.977], [2.614, 3.185, 10.273], [10.024, 4.423, 3.673]], "Pb": [[7.709, 10.357, 3.776], [6.656, 7.741, 7.988], [10.765, 5.556, 0.051], [5.556, 5.062, 2.228], [5.578, 9.013, 11.041], [10.337, 8.593, 6.523], [7.191, 5.074, 10.452], [0.938, 4.686, 3.468], [11.021, 0.191, 1.612]], "Ta": [[8.52, 7.67, 1.632], [9.553, 5.363, 7.931], [8.98, 5.777, 4.678], [9.686, 2.878, 4.97], [2.097, 8.419, 0.46], [8.985, 0.267, 6.819], [11.211, 8.081, 3.235], [4.542, 7.719, 5.08], [1.881, 10.085, 5.727], [2.701, 0.029, 0.151], [1.229, 4.716, 7.761], [2.403, 3.073, 0.813], [6.76, 2.6, 7.831], [8.122, 1.902, 1.536], [1.109, 7.896, 8.937], [6.644, 2.582, 4.435], [5.448, 10.721, 6.61], [9.426, 9.682, 10.001], [1.04, 1.625, 5.986]]}}, "run_times": ["melt and quench on the learned potential PET-MAD-S 1.6 (with VASP's single points, to correct its pressure), 6 runs (97 to 104 atoms): 4,137 to 7,930 s each on 4 vCPUs (AMD EPYC, Intel Xeon).", "r²SCAN+rVV10 relaxation in VASP, 6 runs (97 to 104 atoms): 530 to 2,831 s each on 16 vCPUs (AMD EPYC, Intel Xeon).", "r²SCAN response to a field in VASP, 4 runs (97 to 98 atoms): 1,590 to 2,750 s each on 16 vCPUs (AMD EPYC, Intel Xeon).", "r²SCAN response to a field in VASP (again, by damped steps, as the Born charges had missed their sum rule), 4 runs (97 to 98 atoms): 3,882 to 8,935 s each on 16 vCPUs (AMD EPYC).", "r²SCAN+rVV10 force constants in VASP, 4 runs (97 to 98 atoms): 856 to 1,604 s each on 16 vCPUs (AMD EPYC, Intel Xeon).", "r²SCAN+rVV10 elastic constants in VASP, 6 runs (97 to 104 atoms): 1,126 to 1,821 s each on 16 vCPUs (AMD EPYC).", "HSE06 levels in VASP, 4 runs (97 to 98 atoms): 338 to 464 s each on 16 vCPUs (AMD EPYC).", "r²SCAN optical spectrum in VASP, 4 runs (97 to 98 atoms): 1,024 to 1,396 s each on 16 vCPUs (AMD EPYC)."]}